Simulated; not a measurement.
{"formula": "Ca2LaAu2", "space_group": "P2_1/m", "property": "Bader charges", "method": {"name": "r²SCAN, with Bader's analysis of the density", "program": "our DFT code", "known_error": "In our tests on over 100 crystals, our DFT code's and VASP's mean charges of an element differed by 0.01 e in the median, and by about 0.3 e at most, in perchlorates, where our DFT code's match a calculation with all the electrons."}, "notes": ["Sites are numbered by element in the order of the structure's list, and are given only where an element's atoms differ by 0.05 e or more.", "A Bader charge is not an oxidation state: in a salt it's usually smaller, and in an alloy it also counts how the atoms share the space.", "Our own script averages the atoms' charges, and gives any maximum of the density on a bond between two like atoms of a non-metal or metalloid to those atoms.", "Electrons between the atoms, as in an electride, count as an atom's unless the density has a maximum there.", "The values leave out spin–orbit coupling."], "values": {"mean_charges_e": {"Ca": 1.32, "La": 1.25, "Au": -1.95}, "charges_of_unlike_sites_e": {"Au1": -1.67, "Au2": -2.22}, "mean_basin_volumes_Å3": {"Ca": 16.8, "La": 30.3, "Au": 43.0}}, "structure": {"cell": {"a": 5.762, "b": 4.8, "c": 10.953, "beta": 97.89}, "sites": [["Ca", "2e", 0.1118, 0.25, 0.3791], ["Ca", "2e", 0.2396, 0.25, 0.0343], ["La", "2e", 0.4012, 0.25, 0.7093], ["Au", "2e", 0.641, 0.25, 0.4748], ["Au", "2e", 0.7638, 0.25, 0.1403]], "relaxed_in": "r²SCAN", "starting_structure": "a calculated one from the Alexandria database"}, "ground_state": {"method": "r²SCAN", "program": "our DFT code", "energy_above_hull_meV_per_atom": 65, "magnetic_order": "none"}, "run_times": {"this_property": ["Our DFT code, r²SCAN single point with Bader charges (10 atoms, 320 k-points): 27 s on 16 vCPUs (Intel Xeon)."]}}